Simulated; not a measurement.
{"material": "amorphous Ta₅₁Ti₄₉ oxide", "family": "amorphous high-κ oxides", "design": {"base": "Ta", "second": "Ti", "second_percent": 49, "third": null, "third_percent": 0, "fourth": null, "fourth_percent": 0, "nitrogen": 0}, "nominal_atomic_percent": {"O": 69.28, "Ta": 15.67, "Ti": 15.05}, "method": "One cell of this glass, which learned potentials quenched from the melt and DFT then relaxed. One cell's values scatter about the glass's. Springs kept the hot anions from pairing. So fast a quench leaves more disorder than a real glass has, and the composition may really crystallise or unmix. VASP then calculated the cells in r²SCAN+rVV10 at one k-point, without spin. A cell counts as relaxed if no force is over 0.15 eV/Å. A learned potential proposes how the ions follow a strain or a field, and directions in which it slides are pinned. That can leave one cell's modulus a fifth too high. The moduli are Voigt's averages, an upper bound. Neighbours are counted within 1.32 times the cation's usual distance to its three nearest anions, and their means are over the cations. The mean bond length averages each kind of bond's median. The formation energy is from the elements' crystals and molecules, whose runs had their own cutoff and k-meshes, with no correction. The electrons' responses are plain r²SCAN's. The spectrum is of independent electrons on a finer mesh, with the empty bands raised by HSE06's shift. Tauc's line is fitted where α is 30,000 to 200,000 per cm, and no gap is given where it ends well below the cells' lowest transitions. The index is at 633 nm, from ε∞ in a finite field, with that spectrum's dispersion.", "check_against_measurements": {"summary": "Against measurements on dense films and bulk glasses of oxides and oxynitrides, this method's mean error, and its root-mean-square error in a change, were: density 1% low and 5% (45 cases); Young's modulus 18% low and 21% (29 cases); index 1% high and 3% (34 cases); dielectric constant κ 3% low and 37% (76 cases); Tauc gap 13% low and 23% (31 cases, and 1 with no value). Over amorphous materials of all sorts, they were 1% high and 2% for 50 bond lengths, and 1% high and 13% for 53 coordination numbers. No formation energy or thermal conductivity was compared.", "properties": {"density": {"bar": "met", "least_change_taken_as_resolved": "12%"}, "Young's modulus": {"bar": "missed, with an error in a change of 21% (23% among films), against a bar of 11% and 64% for predicting no change", "least_change_taken_as_resolved": "26%"}, "refractive index": {"bar": "missed, with an error in a change of 4.1% among films, against a bar of 3.5% and 19% for predicting no change", "least_change_taken_as_resolved": "7%"}, "dielectric constant κ": {"bar": "missed, with an error in a change of 37% (45% among films), against a bar of 15% and 90% for predicting no change", "least_change_taken_as_resolved": "57%"}, "Tauc gap": {"bar": "missed, with an error in a change of 23%, against a bar of 9% and 39% for predicting no change", "least_change_taken_as_resolved": "26%"}, "mean bond length": {"bar": "missed, with an error in a change of 2.7% among films, against a bar of 2% and 22% for predicting no change", "least_change_taken_as_resolved": "4%"}, "mean coordination number": {"bar": "missed, with an error in a change of 13% (15% among films), against a bar of 10% and 69% for predicting no change", "least_change_taken_as_resolved": "17%"}}}, "atoms_in_the_cell": {"O": 72, "Ta": 16, "Ti": 16}, "density_g_per_cm3": 6.385, "youngs_modulus_gpa": 108.851, "mean_coordination": 5.844, "mean_bond_length_angstrom": 1.964, "formation_energy_ev_per_atom": -3.157, "static_dielectric_constant": 24.673, "refractive_index": 2.319, "tauc_gap_ev": 4.098, "bulk_modulus_gpa": 89.665, "shear_modulus_gpa": 41.941, "electronic_dielectric_constant": 5.096, "hse06_gap_between_levels_at_gamma_ev": 4.171, "failures": [], "structure_from_the_learned_potential": {"cubic_cell_side_angstrom": 10.818, "positions_angstrom": {"O": [[2.28, 2.752, 2.025], [8.35, 0.094, 9.206], [4.743, 9.653, 10.343], [2.47, 3.827, 4.552], [6.072, 4.924, 4.862], [0.679, 3.728, 10.787], [4.055, 0.728, 2.806], [10.818, 10.355, 5.272], [3.46, 4.295, 10.674], [10.448, 1.791, 1.735], [8.304, 3.402, 4.045], [4.894, 5.202, 7.332], [2.587, 5.52, 8.593], [6.361, 3.969, 1.244], [8.379, 9.162, 4.258], [2.438, 0.355, 0.613], [1.778, 6.374, 0.366], [6.503, 8.244, 9.273], [9.33, 8.638, 9.961], [0.071, 4.786, 7.559], [9.836, 6.675, 1.239], [8.769, 6.476, 8.5], [5.844, 7.811, 4.247], [5.341, 8.134, 6.776], [0.87, 1.65, 7.072], [9.715, 5.932, 4.789], [9.267, 1.093, 6.949], [6.887, 6.371, 0.332], [1.073, 5.274, 2.516], [4.853, 9.271, 1.867], [0.9, 8.976, 0.91], [9.476, 1.019, 3.959], [2.066, 1.246, 4.867], [6.974, 2.277, 8.798], [3.851, 2.221, 8.722], [8.615, 4.26, 10.166], [5.604, 4.267, 9.719], [2.829, 10.408, 6.596], [5.17, 6.903, 1.848], [9.196, 3.861, 1.664], [2.623, 3.494, 7.085], [9.632, 10.17, 1.773], [10.52, 9.814, 8.013], [5.301, 1.527, 0.282], [7.01, 1.734, 6.002], [8.217, 4.345, 6.707], [3.72, 4.935, 2.226], [4.809, 2.806, 3.859], [1.061, 7.776, 8.931], [9.922, 7.769, 6.679], [3.333, 8.517, 8.541], [1.52, 8.507, 6.028], [10.512, 0.708, 10.414], [0.06, 8.163, 3.574], [7.84, 5.807, 2.949], [4.415, 6.815, 10.318], [7.291, 9.325, 0.794], [1.796, 0.202, 8.691], [1.38, 5.906, 5.345], [1.125, 10.55, 3.016], [5.95, 10.3, 4.969], [2.488, 7.343, 2.808], [9.9, 2.622, 8.891], [3.458, 9.35, 4.113], [10.751, 3.21, 5.24], [5.662, 10.782, 7.938], [4.351, 1.561, 6.037], [3.873, 6.529, 4.758], [6.972, 1.318, 3.055], [7.791, 9.445, 7.063], [7.35, 6.821, 5.886], [8.081, 1.841, 0.625]], "Ta": [[8.621, 2.185, 2.666], [5.863, 8.18, 0.366], [5.823, 1.344, 4.638], [5.066, 5.265, 0.724], [1.952, 10.111, 4.824], [9.147, 4.687, 8.253], [5.428, 6.35, 5.917], [2.916, 1.494, 7.216], [2.603, 5.516, 3.708], [9.876, 2.757, 0.013], [0.746, 7.334, 1.705], [7.99, 5.137, 4.794], [4.228, 0.142, 1.004], [3.938, 4.164, 8.654], [1.607, 9.237, 7.863], [7.342, 0.807, 7.725]], "Ti": [[2.594, 6.974, 9.593], [8.964, 8.354, 8.109], [6.564, 2.726, 10.59], [8.784, 10.045, 10.812], [10.635, 0.81, 8.485], [10.434, 1.429, 5.595], [3.125, 2.258, 3.572], [5.188, 9.074, 8.393], [8.363, 5.561, 1.267], [1.119, 4.197, 6.15], [0.695, 0.107, 1.304], [4.367, 8.024, 3.237], [0.018, 7.242, 5.269], [6.969, 8.849, 5.403], [9.85, 9.893, 3.608], [1.983, 4.275, 1.083]]}}, "structure_relaxed_by_dft": {"cubic_cell_side_angstrom": 10.777, "positions_angstrom": {"O": [[2.276, 2.748, 2.078], [8.408, 0.14, 9.124], [4.723, 9.654, 10.306], [2.501, 3.806, 4.594], [6.025, 4.89, 4.848], [0.697, 3.727, 10.74], [4.075, 0.725, 2.853], [10.741, 10.241, 5.252], [3.47, 4.255, 10.641], [10.451, 1.765, 1.744], [8.23, 3.356, 4.025], [4.901, 5.189, 7.331], [2.575, 5.514, 8.573], [6.412, 3.994, 1.257], [8.342, 9.077, 4.213], [2.467, 0.385, 0.623], [1.793, 6.318, 0.395], [6.501, 8.255, 9.225], [9.272, 8.622, 9.938], [0.03, 4.782, 7.532], [9.801, 6.612, 1.208], [8.696, 6.427, 8.489], [5.842, 7.751, 4.236], [5.319, 8.138, 6.741], [0.854, 1.728, 7.076], [9.692, 5.855, 4.813], [9.25, 1.106, 6.867], [6.882, 6.382, 0.328], [1.061, 5.239, 2.538], [4.822, 9.238, 1.864], [0.912, 8.924, 0.878], [9.442, 0.983, 3.944], [1.883, 1.225, 4.846], [6.982, 2.255, 8.745], [3.912, 2.192, 8.641], [8.52, 4.195, 10.162], [5.614, 4.261, 9.7], [2.785, 10.372, 6.563], [5.167, 6.885, 1.855], [9.188, 3.821, 1.674], [2.614, 3.499, 7.108], [9.602, 10.124, 1.74], [10.476, 9.781, 7.973], [5.323, 1.567, 0.302], [6.918, 1.763, 5.965], [8.158, 4.293, 6.684], [3.711, 4.934, 2.227], [4.82, 2.851, 3.749], [1.037, 7.753, 8.937], [9.843, 7.756, 6.668], [3.316, 8.488, 8.513], [1.519, 8.435, 6.019], [10.51, 0.726, 10.371], [0.059, 8.09, 3.555], [7.823, 5.788, 2.948], [4.413, 6.804, 10.281], [7.241, 9.352, 0.792], [1.785, 0.227, 8.652], [1.378, 5.87, 5.358], [1.119, 10.465, 2.992], [5.935, 10.268, 4.917], [2.481, 7.313, 2.805], [9.844, 2.633, 8.858], [3.464, 9.32, 4.123], [10.715, 3.203, 5.163], [5.622, 10.776, 7.878], [4.202, 1.568, 5.829], [3.855, 6.533, 4.742], [6.945, 1.263, 2.995], [7.753, 9.453, 7.026], [7.336, 6.783, 5.886], [8.087, 1.78, 0.609]], "Ta": [[8.596, 2.144, 2.644], [5.839, 8.165, 0.372], [5.776, 1.362, 4.551], [5.07, 5.241, 0.741], [1.915, 10.035, 4.802], [9.07, 4.626, 8.238], [5.419, 6.337, 5.898], [2.885, 1.492, 7.194], [2.584, 5.492, 3.73], [9.869, 2.735, 0.037], [0.728, 7.291, 1.711], [7.948, 5.091, 4.774], [4.255, 0.173, 1.021], [3.929, 4.155, 8.621], [1.585, 9.202, 7.841], [7.344, 0.789, 7.62]], "Ti": [[2.577, 6.958, 9.582], [8.869, 8.303, 8.119], [6.599, 2.746, 10.506], [8.734, 10.06, 10.772], [10.554, 0.82, 8.442], [10.475, 1.415, 5.517], [3.121, 2.254, 3.621], [5.158, 9.073, 8.348], [8.31, 5.513, 1.257], [1.087, 4.164, 6.157], [0.724, 0.083, 1.278], [4.339, 7.991, 3.241], [10.771, 7.199, 5.282], [6.924, 8.835, 5.367], [9.798, 9.834, 3.584], [1.996, 4.261, 1.098]]}}, "run_times": ["melt and quench on the learned potential PET-MAD-S 1.6 (with VASP's single points, to correct its pressure), 6 runs (101 to 104 atoms): 4,093 to 9,217 s each on 4 vCPUs (AMD EPYC, Intel Xeon).", "r²SCAN+rVV10 relaxation in VASP, 6 runs (101 to 104 atoms): 689 to 3,363 s each on 16 vCPUs (AMD EPYC, Intel Xeon).", "r²SCAN response to a field in VASP, 4 runs (101 to 104 atoms): 1,064 to 3,277 s each on 16 vCPUs (AMD EPYC).", "r²SCAN+rVV10 force constants in VASP, 4 runs (101 to 104 atoms): 626 to 961 s each on 16 vCPUs (AMD EPYC, Intel Xeon).", "r²SCAN+rVV10 elastic constants in VASP, 6 runs (101 to 104 atoms): 950 to 1,346 s each on 16 vCPUs (AMD EPYC, Intel Xeon).", "HSE06 levels in VASP, 4 runs (101 to 104 atoms): 189 to 251 s each on 16 vCPUs (AMD EPYC, Intel Xeon).", "r²SCAN optical spectrum in VASP, 4 runs (101 to 104 atoms): 544 to 967 s each on 16 vCPUs (AMD EPYC, Intel Xeon)."]}